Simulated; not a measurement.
{"formula": "SrPt5As2", "space_group": "Immm", "property": "Bader charges", "method": {"name": "r²SCAN, with Bader's analysis of the density", "program": "our DFT code", "known_error": "In our tests on over 100 crystals, our DFT code's and VASP's mean charges of an element differed by 0.01 e in the median, and by about 0.3 e at most, in perchlorates, where our DFT code's match a calculation with all the electrons."}, "notes": ["Sites are numbered by element in the order of the structure's list, and are given only where an element's atoms differ by 0.05 e or more.", "A Bader charge is not an oxidation state: in a salt it's usually smaller, and in an alloy it also counts how the atoms share the space.", "Our own script averages the atoms' charges, and gives any maximum of the density on a bond between two like atoms of a non-metal or metalloid to those atoms.", "Electrons between the atoms, as in an electride, count as an atom's unless the density has a maximum there.", "The values leave out spin–orbit coupling."], "structure": {"cell": {"a": 4.171, "b": 7.137, "c": 9.736}, "sites": [["Sr", "2a", 0, 0, 0], ["Pt", "2d", 0.5, 0, 0.5], ["Pt", "8l", 0, 0.1976, 0.3549], ["As", "4j", 0.5, 0, 0.2502]], "relaxed_in": "r²SCAN", "starting_structure": "a calculated one from the Alexandria database"}, "values": {"mean_charges_e": {"Sr": 1.46, "Pt": -0.38, "As": 0.23}, "charges_of_unlike_sites_e": {"Pt1": -0.28, "Pt2": -0.41}, "mean_basin_volumes_Å3": {"Sr": 17.1, "Pt": 19.6, "As": 14.9}}, "ground_state": {"method": "r²SCAN", "program": "our DFT code", "energy_above_hull_meV_per_atom": 118, "magnetic_order": "none"}, "run_times": {"this_property": ["Our DFT code, r²SCAN single point with Bader charges (8 atoms, 640 k-points): 49 s on 4 vCPUs (Intel Xeon)."]}}